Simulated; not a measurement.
{"series": "The ions of MCp(CO)2, in the gas", "what_changes": "the central atom, M", "about": "These values are gathered from the members' own records, and the series may have further members that aren't given here. A pair of members is compared in the methods that have both. The methods disagree on it if two put it in opposite orders, each by more than any stated margin, and it's otherwise too close to tell if one is within that margin. Signs are counted likewise. A percentage is null where the mean size is within the margin. Agreement between methods doesn't show that they're right.", "quantities": [{"quantity": "the vertical ionisation energy, in eV", "methods_and_checks": ["Single points in PySCF, in a triple-zeta basis with diffuse functions (quadruple zeta for CCSD(T)), on ωB97X-D3(BJ) structures, with a shared spin–orbit shift and, unless the value is vertical, zero-point energy. A member may never have been made. The check that follows covers only the members that are marked as within it. On 24 measured vertical ionisation energies of transition metals' compounds (d⁰ and d¹⁰ halides and oxides, metallocenes and two carbonyls), ωB97M-V is off by a mean of 0.22 eV (2.3%), which passes the limit of 5% that was set beforehand, as do its trends."], "members": [{"member": "MoCp(CO)2", "note": "It's within the check. In ωB97M-V, MoCp(CO)2⁺ at the neutral's structure is a mixture of spins (⟨S²⟩ is 0.46, against 0.00 for a pure singlet), and no energy is corrected for that.", "ωB97M-V": 7.07, "PBE0-D3(BJ)": 7.16, "r²SCAN-D4": 7.2, "B2GP-PLYP-D3(BJ)": 7.23}, {"member": "WCp(CO)2", "note": "The methods disagree on the spin of WCp(CO)2: the doublet is lower in r²SCAN-D4 and B2GP-PLYP-D3(BJ), by up to 0.10 eV. The relaxed WCp(CO)2 is taken as the quartet in every method. ", "ωB97M-V": 7.19, "PBE0-D3(BJ)": 7.25, "r²SCAN-D4": 7.25, "B2GP-PLYP-D3(BJ)": 7.13}, {"member": "FeCp(CO)2", "note": "In the reference determinant of B2GP-PLYP-D3(BJ), FeCp(CO)2 is a mixture of spins (⟨S²⟩ is 1.00, against 0.75 for a pure doublet), which makes B2GP-PLYP-D3(BJ) less sure.", "ωB97M-V": 7.36, "PBE0-D3(BJ)": 7.39, "r²SCAN-D4": 7.64, "B2GP-PLYP-D3(BJ)": 7.76}, {"member": "RuCp(CO)2", "ωB97M-V": 7.17, "PBE0-D3(BJ)": 7.25, "r²SCAN-D4": 7.28, "B2GP-PLYP-D3(BJ)": 7.18}, {"member": "CoCp(CO)2", "note": "It's within the check. ωB97M-V is 0.54 eV from CCSD(T) for this value, so the main value is unsure. The double hybrid lies 0.86 eV outside the other functionals' range for this value. Either side may be wrong, as where one determinant describes a species badly. Its own record has more doubts.", "ωB97M-V": 7.36, "PBE0-D3(BJ)": 7.41, "r²SCAN-D4": 7.57, "B2GP-PLYP-D3(BJ)": 8.43, "CCSD(T)": 7.9}, {"member": "RhCp(CO)2", "ωB97M-V": 7.62, "PBE0-D3(BJ)": 7.61, "r²SCAN-D4": 7.61, "B2GP-PLYP-D3(BJ)": 7.67}, {"member": "IrCp(CO)2", "ωB97M-V": 7.66, "PBE0-D3(BJ)": 7.66, "r²SCAN-D4": 7.63, "B2GP-PLYP-D3(BJ)": 7.72}], "agreement": {"margin": 0.05, "all methods": {"on_each_member's_sign": {"agree": 7, "disagree": 0}, "on_each_pair's_order": {"agree": 12, "disagree": 5, "too_close_to_tell": 4}}, "PBE0-D3(BJ) against ωB97M-V": {"on_each_member's_sign": {"agree": 7, "disagree": 0}, "on_each_pair's_order": {"agree": 18, "disagree": 0, "too_close_to_tell": 3}, "mean_difference": 0.0429, "mean_absolute_difference_as_percent_of_the_mean_size": 0.6, "mean_absolute_difference_in_changes_between_members_as_percent_of_their_mean_size": 17.3}, "r²SCAN-D4 against ωB97M-V": {"on_each_member's_sign": {"agree": 7, "disagree": 0}, "on_each_pair's_order": {"agree": 14, "disagree": 0, "too_close_to_tell": 7}, "mean_difference": 0.107, "mean_absolute_difference_as_percent_of_the_mean_size": 1.6, "mean_absolute_difference_in_changes_between_members_as_percent_of_their_mean_size": 50.7}, "B2GP-PLYP-D3(BJ) against ωB97M-V": {"on_each_member's_sign": {"agree": 7, "disagree": 0}, "on_each_pair's_order": {"agree": 12, "disagree": 4, "too_close_to_tell": 5}, "mean_difference": 0.241, "mean_absolute_difference_as_percent_of_the_mean_size": 3.5, "mean_absolute_difference_in_changes_between_members_as_percent_of_their_mean_size": 150.7}}}, {"quantity": "the adiabatic ionisation energy, in eV", "methods_and_checks": ["Single points in PySCF, in a triple-zeta basis with diffuse functions (quadruple zeta for CCSD(T)), on ωB97X-D3(BJ) structures, with a shared spin–orbit shift and, unless the value is vertical, zero-point energy. A member may never have been made. Each ion has the lowest form that any start reached. Other isomers weren't searched for, and may lie lower. The check that follows covers only the members that are marked as within it. On 23 measured adiabatic ionisation energies of transition metals' compounds (small oxides, carbonyls, Cp compounds and three monofluorides), ωB97M-V is off by a mean of 0.22 eV (2.9%), which passes the limit of 5% that was set beforehand, as do its trends."], "members": [{"member": "MoCp(CO)2", "note": "It's within the check. The singlet of MoCp(CO)2⁺ lies too close to its triplet to be sure of its spin.", "ωB97M-V": 6.78, "PBE0-D3(BJ)": 6.92, "r²SCAN-D4": 7.02, "B2GP-PLYP-D3(BJ)": 7.04}, {"member": "WCp(CO)2", "note": "The methods disagree on the spin of WCp(CO)2: the doublet is lower in r²SCAN-D4 and B2GP-PLYP-D3(BJ), by up to 0.10 eV. The relaxed WCp(CO)2 is taken as the quartet in every method. Its own record has more doubts.", "ωB97M-V": 6.81, "PBE0-D3(BJ)": 6.92, "r²SCAN-D4": 6.96, "B2GP-PLYP-D3(BJ)": 6.77}, {"member": "FeCp(CO)2", "note": "It's within the check. In the reference determinant of B2GP-PLYP-D3(BJ), FeCp(CO)2 is a mixture of spins (⟨S²⟩ is 1.00, against 0.75 for a pure doublet), which makes B2GP-PLYP-D3(BJ) less sure.", "ωB97M-V": 6.82, "PBE0-D3(BJ)": 7.0, "r²SCAN-D4": 7.4, "B2GP-PLYP-D3(BJ)": 7.51}, {"member": "RuCp(CO)2", "ωB97M-V": 6.78, "PBE0-D3(BJ)": 6.94, "r²SCAN-D4": 7.06, "B2GP-PLYP-D3(BJ)": 6.89}, {"member": "CoCp(CO)2", "note": "It's within the check. ωB97M-V's adiabatic ionisation energy is 0.50 eV (7%) below the measured value that our check had for this molecule. Either may be at fault. ωB97M-V is 0.52 eV from CCSD(T) for this value, so the main value is unsure. Its own record has more doubts.", "ωB97M-V": 6.85, "PBE0-D3(BJ)": 7.01, "r²SCAN-D4": 7.33, "B2GP-PLYP-D3(BJ)": 8.16, "CCSD(T)": 7.37}, {"member": "RhCp(CO)2", "ωB97M-V": 7.28, "PBE0-D3(BJ)": 7.38, "r²SCAN-D4": 7.46, "B2GP-PLYP-D3(BJ)": 7.54}, {"member": "IrCp(CO)2", "ωB97M-V": 7.36, "PBE0-D3(BJ)": 7.45, "r²SCAN-D4": 7.49, "B2GP-PLYP-D3(BJ)": 7.56}], "agreement": {"margin": 0.05, "all methods": {"on_each_member's_sign": {"agree": 7, "disagree": 0}, "on_each_pair's_order": {"agree": 8, "disagree": 3, "too_close_to_tell": 10}}, "PBE0-D3(BJ) against ωB97M-V": {"on_each_member's_sign": {"agree": 7, "disagree": 0}, "on_each_pair's_order": {"agree": 13, "disagree": 0, "too_close_to_tell": 8}, "mean_difference": 0.134, "mean_absolute_difference_as_percent_of_the_mean_size": 1.9, "mean_absolute_difference_in_changes_between_members_as_percent_of_their_mean_size": 15.8}, "r²SCAN-D4 against ωB97M-V": {"on_each_member's_sign": {"agree": 7, "disagree": 0}, "on_each_pair's_order": {"agree": 12, "disagree": 0, "too_close_to_tell": 9}, "mean_difference": 0.291, "mean_absolute_difference_as_percent_of_the_mean_size": 4.2, "mean_absolute_difference_in_changes_between_members_as_percent_of_their_mean_size": 75.9}, "B2GP-PLYP-D3(BJ) against ωB97M-V": {"on_each_member's_sign": {"agree": 7, "disagree": 0}, "on_each_pair's_order": {"agree": 8, "disagree": 2, "too_close_to_tell": 11}, "mean_difference": 0.399, "mean_absolute_difference_as_percent_of_the_mean_size": 5.9, "mean_absolute_difference_in_changes_between_members_as_percent_of_their_mean_size": 189.6}}}, {"quantity": "the adiabatic electron affinity, in eV", "methods_and_checks": ["Single points in PySCF, in a triple-zeta basis with diffuse functions (quadruple zeta for CCSD(T)), on ωB97X-D3(BJ) structures, with a shared spin–orbit shift and, unless the value is vertical, zero-point energy. A member may never have been made. Each ion has the lowest form that any start reached. Other isomers weren't searched for, and may lie lower. The check that follows covers only the members that are marked as within it. On 36 measured adiabatic electron affinities of transition metals' compounds (mostly oxides and carbonyls, with only two halides), ωB97M-V is off by a mean of 0.20 eV (9.8%), which passes the limit of 12% that was set beforehand, as do its trends."], "members": [{"member": "MoCp(CO)2", "note": "It's within the check. ", "ωB97M-V": 1.45, "PBE0-D3(BJ)": 1.58, "r²SCAN-D4": 1.64, "B2GP-PLYP-D3(BJ)": 1.86}, {"member": "WCp(CO)2", "note": "It's within the check. The methods disagree on the spin of WCp(CO)2: the doublet is lower in r²SCAN-D4 and B2GP-PLYP-D3(BJ), by up to 0.10 eV. The relaxed WCp(CO)2 is taken as the quartet in every method. The methods disagree on the spin of WCp(CO)2⁻: the singlet is lower in B2GP-PLYP-D3(BJ), by up to 0.20 eV. The relaxed WCp(CO)2⁻ is taken as the triplet in every method. Its own record has more doubts.", "ωB97M-V": 1.47, "PBE0-D3(BJ)": 1.65, "r²SCAN-D4": 1.81, "B2GP-PLYP-D3(BJ)": 1.82}, {"member": "FeCp(CO)2", "note": "The double hybrid lies 1.33 eV outside the other functionals' range for this value. Either side may be wrong, as where one determinant describes a species badly. In the reference determinant of B2GP-PLYP-D3(BJ), FeCp(CO)2 is a mixture of spins (⟨S²⟩ is 1.00, against 0.75 for a pure doublet), which makes B2GP-PLYP-D3(BJ) less sure.", "ωB97M-V": 1.02, "PBE0-D3(BJ)": 1.12, "r²SCAN-D4": 1.4, "B2GP-PLYP-D3(BJ)": 2.73}, {"member": "RuCp(CO)2", "ωB97M-V": 1.72, "PBE0-D3(BJ)": 1.77, "r²SCAN-D4": 1.86, "B2GP-PLYP-D3(BJ)": 2.15}, {"member": "CoCp(CO)2", "note": "The double hybrid lies 1.88 eV outside the other functionals' range for this value. Either side may be wrong, as where one determinant describes a species badly. In ωB97M-V, CoCp(CO)2⁻ is a mixture of spins (⟨S²⟩ is 1.05, against 0.75 for a pure doublet), and no energy is corrected for that.", "ωB97M-V": 0.54, "PBE0-D3(BJ)": 0.63, "r²SCAN-D4": 0.64, "B2GP-PLYP-D3(BJ)": -1.34, "CCSD(T)": 0.24}, {"member": "RhCp(CO)2", "ωB97M-V": 0.45, "PBE0-D3(BJ)": 0.56, "r²SCAN-D4": 0.77, "B2GP-PLYP-D3(BJ)": 0.64}, {"member": "IrCp(CO)2", "ωB97M-V": 0.08, "PBE0-D3(BJ)": 0.25, "r²SCAN-D4": 0.46, "B2GP-PLYP-D3(BJ)": 0.34}], "agreement": {"margin": 0.05, "all methods": {"on_each_member's_sign": {"agree": 6, "disagree": 1}, "on_each_pair's_order": {"agree": 14, "disagree": 5, "too_close_to_tell": 2}}, "PBE0-D3(BJ) against ωB97M-V": {"on_each_member's_sign": {"agree": 7, "disagree": 0}, "on_each_pair's_order": {"agree": 20, "disagree": 0, "too_close_to_tell": 1}, "mean_difference": 0.119, "mean_absolute_difference_as_percent_of_the_mean_size": 12.3, "mean_absolute_difference_in_changes_between_members_as_percent_of_their_mean_size": 7.4}, "r²SCAN-D4 against ωB97M-V": {"on_each_member's_sign": {"agree": 7, "disagree": 0}, "on_each_pair's_order": {"agree": 18, "disagree": 1, "too_close_to_tell": 2}, "mean_difference": 0.264, "mean_absolute_difference_as_percent_of_the_mean_size": 27.5, "mean_absolute_difference_in_changes_between_members_as_percent_of_their_mean_size": 18.7}, "B2GP-PLYP-D3(BJ) against ωB97M-V": {"on_each_member's_sign": {"agree": 6, "disagree": 1}, "on_each_pair's_order": {"agree": 15, "disagree": 5, "too_close_to_tell": 1}, "mean_difference": 0.21, "mean_absolute_difference_as_percent_of_the_mean_size": 77.7, "mean_absolute_difference_in_changes_between_members_as_percent_of_their_mean_size": 144.9}}}, {"quantity": "the peak of the total cross section for ionisation by electrons, in Å²", "methods_and_checks": ["The binary-encounter-Bethe (BEB) model, on PySCF's Hartree–Fock orbitals with its threshold moved to DFT's ionisation energy, or on G₀W₀'s levels from ωB97X-D3(BJ). Both have core potentials beyond Ne. On 1 measured peak cross section of a transition metal's compound, BEB on Hartree–Fock's levels is off by 0.30 Å² (2.0%), but that is too few to judge."], "members": [{"member": "MoCp(CO)2", "BEB on Hartree–Fock's levels": 21.2, "BEB on G₀W₀'s levels": 24.8}, {"member": "WCp(CO)2", "note": "The methods disagree on the spin of WCp(CO)2: the doublet is lower in r²SCAN-D4 and B2GP-PLYP-D3(BJ), by up to 0.10 eV. The relaxed WCp(CO)2 is taken as the quartet in every method. ", "BEB on Hartree–Fock's levels": 20.6, "BEB on G₀W₀'s levels": 24.1}, {"member": "FeCp(CO)2", "note": "In the reference determinant of B2GP-PLYP-D3(BJ), FeCp(CO)2 is a mixture of spins (⟨S²⟩ is 1.00, against 0.75 for a pure doublet), which makes B2GP-PLYP-D3(BJ) less sure.", "BEB on Hartree–Fock's levels": 18.2, "BEB on G₀W₀'s levels": 21.6}, {"member": "RuCp(CO)2", "BEB on Hartree–Fock's levels": 20.3, "BEB on G₀W₀'s levels": 24.1}, {"member": "CoCp(CO)2", "BEB on Hartree–Fock's levels": 18.0, "BEB on G₀W₀'s levels": 21.5}, {"member": "RhCp(CO)2", "BEB on Hartree–Fock's levels": 20.3, "BEB on G₀W₀'s levels": 24.1}, {"member": "IrCp(CO)2", "BEB on Hartree–Fock's levels": 20.6, "BEB on G₀W₀'s levels": 24.4}], "agreement": {"BEB on G₀W₀'s levels against BEB on Hartree–Fock's levels": {"on_each_member's_sign": {"agree": 7, "disagree": 0}, "on_each_pair's_order": {"agree": 17, "disagree": 0, "too_close_to_tell": 4}, "mean_difference": 3.63, "mean_absolute_difference_as_percent_of_the_mean_size": 18.2, "mean_absolute_difference_in_changes_between_members_as_percent_of_their_mean_size": 14.3}}}, {"quantity": "the mean static electronic polarisability, in Å³", "methods_and_checks": ["ωB97M-V without its VV10 term, in PySCF, with all electrons in x2c-TZVPPall and diffuse functions. The polarisability is the electronic part alone, from the dipole in small static fields. The check that follows covers only the members that are marked as within it. On 16 measured polarisabilities (of hydrides, halides, three metallocenes and OsO4), ωB97M-V is off by a mean of 0.31 Å³ (3.6%), which passes the limit of 6% that was set beforehand, as do its trends."], "members": [{"member": "MoCp(CO)2", "ωB97M-V": 18.6}, {"member": "WCp(CO)2", "note": "The methods disagree on the spin of WCp(CO)2: the doublet is lower in r²SCAN-D4 and B2GP-PLYP-D3(BJ), by up to 0.10 eV. The relaxed WCp(CO)2 is taken as the quartet in every method. ", "ωB97M-V": 18.6}, {"member": "FeCp(CO)2", "note": "In the reference determinant of B2GP-PLYP-D3(BJ), FeCp(CO)2 is a mixture of spins (⟨S²⟩ is 1.00, against 0.75 for a pure doublet), which makes B2GP-PLYP-D3(BJ) less sure.", "ωB97M-V": 16.3}, {"member": "RuCp(CO)2", "ωB97M-V": 17.5}, {"member": "CoCp(CO)2", "ωB97M-V": 16.0}, {"member": "RhCp(CO)2", "ωB97M-V": 17.3}, {"member": "IrCp(CO)2", "ωB97M-V": 17.3}]}]}